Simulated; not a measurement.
{"formula": "ScTa4C5", "space_group": "R-3m", "property": "orbital make-up of the electronic states", "method": {"name": "r²SCAN, with Löwdin's projections of the states", "program": "our DFT code", "known_error": "In our tests on 61 crystals, our DFT code and VASP agreed within 0.05 eV on a centre and 1 point on a share nine times in ten, but another choice of orbitals often changes a share by 10 to 60% of itself, and typically moves a centre by 0.1 eV, or by 0.3 for an early metal's d and 0.7 for a metal's p."}, "notes": ["Our DFT code projects the states on free atoms' orbitals, made orthogonal by Löwdin's method, and our own script averages over energy, so counts and shares are approximate.", "A shell's centre is the mean energy of the middle 80% of its filled states, over all its element's atoms, and its marks are the means around their 10% and 90% points. Its count includes its share of the bonds, so a formally empty shell has one too.", "Energies are from the Fermi level, and states are counted down to −17 eV. A shell may have gaps between its marks, so its centre is a mean and needn't be a level. Weight in a distant band can pull a mark far out, and the centre too.", "Densities of states are of both spins, and are converged to about 5%, except beside narrow peaks and in dips. Those at the Fermi level are averaged over about 0.1 eV, so beside a steep edge they take in its tail.", "The rest of the states lies in shells that aren't named, such as most elements' outer s, or in no orbital, as between the atoms. Most metals' empty p shells aren't projected on, so their neighbours' counts and shares take in part of that weight.", "The d shell of Sc is wide enough to take in part of the neighbours' states, so its weight in the filled states and at the Fermi level can be too high.", "These states are calculated without spin–orbit coupling, which would split Ta 5d."], "structure": {"cell": {"a": 3.171, "c": 39.051}, "sites": [["Sc", "3a", 0, 0, 0], ["Ta", "6c", 0, 0, 0.1993], ["Ta", "6c", 0, 0, 0.4007], ["C", "3b", 0, 0, 0.5], ["C", "6c", 0, 0, 0.101], ["C", "6c", 0, 0, 0.297]], "relaxed_in": "r²SCAN", "starting_structure": "a calculated one, made by putting other elements into a structure from the Materials Project or the Crystallography Open Database and relaxing it with the learned potential PET-OMat"}, "values": {"filled_shells": {"Sc 3d": {"electrons_per_atom": 1.8, "centre_eV": -3.46, "lower_mark_eV": null, "upper_mark_eV": -1.2}, "Ta 5d": {"electrons_per_atom": 3.6, "centre_eV": null, "lower_mark_eV": null, "upper_mark_eV": -1.5}, "C 2p": {"electrons_per_atom": 3.4, "centre_eV": -4.29, "lower_mark_eV": -6.7, "upper_mark_eV": -1.7}}, "states_at_the_fermi_level_per_eV_per_atom": 0.26, "mean_states_per_eV_per_atom_in_ranges_from_the_fermi_level": {"−1.5 to 0 eV": 0.21, "−0.3 to 0 eV": 0.28, "0 to 0.3 eV": 0.25, "0 to 1.5 eV": 0.32}, "shares_at_the_fermi_level_percent": {"Ta 5d": 60, "C 2p": 29, "Sc 3d": 6, "the rest": 5}, "states_at_the_fermi_level_per_eV_per_atom_of_its_element": {"Sc 3d": 0.17, "Ta 5d": 0.4, "C 2p": 0.15}}, "ground_state": {"method": "r²SCAN", "program": "our DFT code", "energy_above_hull_meV_per_atom": 34, "magnetic_order": "none"}, "notes_on_the_results": {"notes": ["Part of Ta 5d lies far down, among the s bands, which pull its lower mark down to −11.1 eV, and can pull its centre too, which comes out at −5.03 eV, so neither is given as a value.", "Part of Sc 3d lies far down, among the s bands, which pull its lower mark down to −9.4 eV, so that isn't given as a value.", "Within 1.5 eV of the Fermi level the density of states, per eV and atom and averaged over about 0.1 eV, is highest (0.41) at +1.15 eV. Within 1.5 eV of the Fermi level it is lowest (0.12) at the lower end of that range.", "The remaining notes are on the crystal's structure and ground state.", "Another structure of this formula, one from our own calculations in space group I4/m, lies 33 meV per atom below the crystal."]}, "run_times": {"this_property": ["Our DFT code, r²SCAN single point with density of states (10 atoms, 13×13×13 k-mesh, 24×24×24 k-mesh for the density of states): 41 s on 16 vCPUs (AMD EPYC)."]}}